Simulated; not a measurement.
{"step": "CHCHCHC* + O* → CCHCHC* + OH*", "face": "Ir(100)", "about": "Part of a network of reactions for the thermal atomic layer deposition of Ir on itself. The slab was cut from the crystal at rev-vdW-DF2's lattice (a = 3.859 Å), and is 7.7 Å thick, with its lowest 60% of atoms held. In rev-vdW-DF2 its surface energy is 22% above that of the lowest face that was tried, (111). In rev-vdW-DF2's tests of this slab with Cl, CO and an adatom, a finer k-mesh than the energies' moved an energy of adsorption by up to 0.009 eV (0.5%), a wider cell (where the site was the same) by 0.02 eV (0.9%), and more held layers by 0.06 eV (3.3%), where the percentages are of those energies' mean size. This face is as it was cut. A real clean Ir(100) takes on a denser, nearly hexagonal top layer, which many adsorbates undo, and which wasn't calculated.", "method": "Plane-wave PAW DFT in our DFT code. rev-vdW-DF2 made the structures and vibrations, from starts that learned potentials proposed, and r²SCAN+rVV10, optB88-vdW and RPBE are single points on those structures. optB88-vdW is close kin to rev-vdW-DF2, so their agreement shows little, and RPBE has no dispersion, so it binds large fragments too weakly. A star marks what is adsorbed. Each fragment is alone in its cell on a clean face, where a film that grows is crowded and rough. Energies are electronic, with no zero-point energy unless they say so. The slab is Ir80, with its lowest 48 atoms held, in a cell of 1.19 nm² by 25 Å, with a dipole correction. Its k-mesh is 2×2 shifted for structures and 3×3 shifted for energies, which are extrapolated from a Gaussian smearing of 0.2 eV. Each energy had a search for lower electronic states. rev-vdW-DF2's also tested for a magnet, and the other methods have spin only where it found one. Wavenumbers are with the slab held still, so by the reduced mass the stretch of a bond to one of its atoms is too low, by up to about half where that atom is much the lighter. Reactants and products are each at their lowest found, and apart, from runs that aren't among those timed here. Atoms count as bonded within 1.22 times the sum of their covalent radii plus 0.1 Å, and hollows of different stacking aren't told apart.", "search": "The learned potential PET-MAD began 18 scans and 40 guesses with the bonds half made, and refined the lowest, which it also tried at 24 other places. Another learned potential climbed from 32 copies of the lowest tops. DFT tried 4 of the lowest paths, and a lower one may exist. Moves between sites and conformers are taken to be faster than the step. One calculator jumped between all these structures, which is the likely cause of any warning on its trajectory's energy.", "known_errors": ["Against 15 barriers of small molecules on Ru, Rh, Ir and NiAl, derived from measurements (three are those of functionals that match molecular beams, one of them RPBE), the mean absolute error was 0.41 eV (46% of the mean size) in rev-vdW-DF2, 0.50 (55%) in r²SCAN+rVV10, 0.35 (39%) in optB88-vdW and 0.16 (18%) in RPBE. On average rev-vdW-DF2 put the 7 from the gas 0.56 eV (77%) too low, the 5 splittings on the surface 0.29 eV (31%) too low and the 3 recombinations 0.28 eV (22%) too high. In rev-vdW-DF2, 29 differences between them of over 0.2 eV (0.87 on average) were 58% off, and 86% had the right sign. So rev-vdW-DF2 missed our pass mark (0.2 eV and 25%, with differences under 50% off and 85% right in sign). RPBE met it. Trends between faces are barely tested. No measured case had a halogen, a precursor or a large ligand, or was on Mo or a silicide.", "A random 162 steps were searched again on PET-MAD alone, about three times as hard and from another seed. In rev-vdW-DF2 its top was over 0.1 eV lower (about 14% of a typical barrier) in 24, and that much higher in 11. Only 10 of the lower ones were converged saddles that lead to the products, and those were at most 0.5 eV lower.", "As a test of the program alone, VASP made r²SCAN+rVV10 single points on the same structures for 1099 steps of smaller fragments without spin. Its barriers differed from our DFT code's by a mean 0.004 eV (0.6% of their mean size), and by at most 0.03."], "outcome": "The top is a saddle that was converged on DFT's forces, with a negative curvature along its mode. DFT relaxations from its two sides gave the structures before and after it. Those could stop at 0.05 eV/Å, so either may be a shelf and no true minimum.", "top_above_the_reactants_eV": {"rev-vdW-DF2": 0.78, "r²SCAN+rVV10": 0.75, "optB88-vdW": 0.76, "RPBE": 0.83, "range": "0.08 eV, 10% of their mean size (0.03 eV without RPBE)"}, "reaction_energy_eV": {"rev-vdW-DF2": -0.23, "r²SCAN+rVV10": -0.34, "optB88-vdW": -0.18, "RPBE": -0.23, "range": "0.16 eV, 65% of their mean size (0.16 eV without RPBE)", "signs": "agree"}, "rates": {"about": "By transition-state theory, at kT/h over the highest in free energy of the top and the two sides, with no tunnelling, diffusion or count of equivalent paths. Where two fragments meet, a constant is per site, and is to be multiplied by both coverages. The adsorbate's atoms vibrate harmonically on a rigid slab, with imaginary modes and those under 50 cm⁻¹ raised to that, which understates the entropy of what is loosely bound.", "°C": [200, 300, 400], "forward": {"rev-vdW-DF2_zero_point_change_to_the_top_eV": -0.11, "rev-vdW-DF2_prefactor_over_the_top_at_300_°C_per_s": "4.5e+12", "log10_rate_constant_per_s": {"rev-vdW-DF2": [5.4, 6.7, 7.6], "r²SCAN+rVV10": [5.8, 7.0, 7.9], "optB88-vdW": [5.7, 6.9, 7.8], "RPBE": [5.0, 6.3, 7.3], "range": [0.8, 0.7, 0.6], "range_without_RPBE": [0.4, 0.3, 0.3]}}, "backward": {"rev-vdW-DF2_zero_point_change_to_the_top_eV": -0.12, "rev-vdW-DF2_prefactor_over_the_top_at_300_°C_per_s": "2.1e+12", "log10_rate_constant_per_s": {"rev-vdW-DF2": [2.9, 4.5, 5.7], "r²SCAN+rVV10": [2.1, 3.8, 5.1], "optB88-vdW": [3.6, 5.1, 6.2], "RPBE": [2.3, 4.1, 5.3], "range": [1.5, 1.3, 1.1], "range_without_RPBE": [1.5, 1.3, 1.1]}}}, "in_rev-vdW-DF2": {"apart": {"CHCHCHC*": "C to 4 Ir; C to 1 Ir (×2); C to 2 Ir", "O*": "O to 2 Ir", "CCHCHC*": "C to 2 Ir; C to 1 Ir (×2); C to 4 Ir", "OH*": "O to 2 Ir"}, "along_the_path": {"before": {"eV_against_the_top_on_the_structures_mesh": -0.5, "parting_C6–H7_Å": 1.1, "forming_H7–O8_Å": 1.97, "bonded": "C to 2 Ir (×2); C to 1 Ir (×2); O to 2 Ir"}, "top": {"eV_against_the_top_on_the_structures_mesh": 0.0, "parting_C6–H7_Å": 1.38, "forming_H7–O8_Å": 1.19, "bonded": "C to 2 Ir (×2); C to 1 Ir (×2); O to 2 Ir"}, "after": {"eV_against_the_top_on_the_structures_mesh": -0.23, "parting_C6–H7_Å": 2.07, "forming_H7–O8_Å": 0.99, "bonded": "C to 2 Ir (×2); C to 1 Ir (×2); O to 2 Ir"}}, "at_the_top": {"bonds_to_the_slab_Å": {"C1–Ir(s)": [1.86, 2.03], "C2–Ir(s)": [2.23], "C4–Ir(s)": [2.25], "C6–Ir(s)": [1.96, 2.1], "O8–Ir(s)": [2.03, 2.03]}, "own_bonds_Å": {"C1–C2": 1.41, "C2–H3": 1.09, "C2–C4": 1.48, "C4–H5": 1.09, "C4–C6": 1.42, "C6–H7": 1.38, "H7–O8": 1.19}, "bader_charge_e": -1.09, "bader_charges_e": {"C1": -0.33, "C2": -0.04, "H3": 0.09, "C4": -0.05, "H5": 0.08, "C6": -0.42, "H7": 0.42, "O8": -0.84}, "work_function_eV": {"clean": 5.81, "with_it": 5.27}, "d_band_centre_of_the_bonded_atoms_when_clean_eV": -2.02, "largest_move_of_a_slab_atom_Å": 0.19, "wavenumbers_cm-1": "1236i 190 274 334 353 362 398 445 482 514 525 610 724 790 858 958 1140 1172 1192 1248 1294 1379 3036 3056", "structure_Å": "C1 0.00 0.00 1.39; C2 -0.99 -0.62 2.18; H3 -1.50 -0.08 2.98; C4 -1.02 -2.09 2.19; H5 -1.64 -2.56 2.96; C6 -0.03 -2.87 1.52; H7 -0.03 -4.22 1.79; O8 -0.10 -5.38 1.50; Ir(s) -1.59 0.02 0.13; Ir(s) 1.35 0.01 0.11; Ir(s) -1.59 -2.76 0.12; Ir(s) 1.31 -2.73 0.10; Ir(s) -1.53 -5.50 0.07; Ir(s) 1.33 -5.50 0.06"}}, "run_times": ["a search for a fragment's poses with the learned potential PET-MAD (87 atoms): 625 s on 16 vCPUs (AMD EPYC).", "a search for a step's saddles with the learned potential PET-MAD (88 atoms): 1,677 s on 16 vCPUs (AMD EPYC).", "rev-vdW-DF2 search for a saddle and its ends in our DFT code, with the learned potential PET-MAD choosing the steps, 2 runs (88 atoms): 967 to 1,422 s each on 16 vCPUs (Intel Xeon).", "rev-vdW-DF2 relaxation of a slab in our DFT code (80 atoms): 58 s on 16 vCPUs (Intel Xeon).", "rev-vdW-DF2 single point on a slab in our DFT code, with a search for lower electronic states, 3 runs (80 to 88 atoms): 29 to 796 s each on 16 vCPUs (AMD EPYC, Intel Xeon).", "r²SCAN+rVV10 single point on a slab in our DFT code, with a search for lower electronic states, 2 runs (80 to 88 atoms): 193 to 196 s each on 16 vCPUs (AMD EPYC).", "optB88-vdW single point on a slab in our DFT code, with a search for lower electronic states, 2 runs (80 to 88 atoms): 49 to 162 s each on 16 vCPUs (AMD EPYC, Intel Xeon).", "RPBE single point on a slab in our DFT code, with a search for lower electronic states, 2 runs (80 to 88 atoms): 56 to 85 s each on 16 vCPUs (AMD EPYC).", "searches for saddles and their ends with a learned potential, and not DFT (88 atoms): 17 s on one shared H100.", "rev-vdW-DF2 force constants of an adsorbate by finite differences in our DFT code, 2 runs (88 atoms): 434 to 645 s each on 16 vCPUs (AMD EPYC)."]}